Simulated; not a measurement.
{"film": "amorphous In₂O₃", "defect": "one H in an oxygen vacancy", "series": "Single H atoms in oxygen vacancies in amorphous In₂O₃, from site to site", "method": "Plane-wave PAW DFT in our DFT code, at the one k-point (¼, ¼, ¼) and at the film's own fixed lattice. r²SCAN found the structures, with the middle of a smooth cutoff at 330 eV in the searches and then at 540 eV. HSE06, DD-PBE0 and HISS are single points at those structures, at 510 eV. DD-PBE0 has 1/ε∞ = 0.243 of exact exchange, by the film's calculated ε∞, and HISS is a double range-separated hybrid. An even number of electrons was relaxed without spin, and then tested for a lower magnetic state in r²SCAN, but in the hybrids only at saddles with a narrow gap. \"HSE06, relaxed\" is no single point, but has each structure converged again in HSE06. At each charge DFT relaxed starting structures about the site, and for a full shell that stayed there a learned potential proposed more. The lowest form at the site was taken, which needn't be the lowest in the cell. Where hops were searched, it then settled, step by step, into any lower minimum that it reaches with its electrons kept, either over less than 0.2 eV or, if that minimum is no hop away, by a way no higher than its lowest hop. Values are for the settled form unless they say otherwise. Only forms with the H on metal were searched, and a hydroxyl beside trapped electrons may lie lower. Further electrons count as the defect's if a metal within 4.2 Å of the H has a good share of them, so their trap may be a new bond beside it. Some starts at −1 moved metals or an O by 1 to 3 Å to make room for one, and how fast such a form arises is unknown. The learned potential followed up only the first round of those starts, and only where that gave a new or lower form. A formation energy has the Fermi level at the conduction edge, counts O from ½O₂ and H from ½H₂ at rest, and has Kumagai and Oba's correction for a charge's images. A level (q/q′) is the Fermi level at which those charges tie. Levels are counted from the same method's conduction edge in the perfect cell, with its atoms at rest, so a negative one is in the gap and a positive one in the band. That edge is at Γ, from a 2×2×2 mesh. Electrons that spread over more than a quarter of the atoms are the band's, and give no value. Atoms' shares and charges, lengths and harmonic wavenumbers are r²SCAN's. A free energy adds the ideal gas and three modes for each atom that comes or goes, and no other change in the film's vibrations or edges. To see whether the glass itself had relaxed, each full shell's form was undone, with any missing O put back in the best of up to 25 holes. A form one hop away wasn't, and may include such a gain. It's the end of one of the lowest few hops, and others may end lower. In, Ga and Zn count as bonded to O within 2.65, 2.35 and 2.5 Å, and to H within 2.45, 2.2 and 2.25. A bond to O is broken or made if it passes that by 0.15 Å on both sides. Coordinates are in Å from the O, the vacant site, the H or the middle of two H.", "film's_making": "The film is modelled by 7 cubic, periodic and stoichiometric cells of 180 atoms, with no surface and no hydrogen of their own. A learned potential cooled each from a melt, at 30 K/ps from 1,900 to 700 K, at no pressure. Most compositions were cooled more slowly, but those like this one then tend to crystallise. 5 more of this film's cells were dropped for beginning to crystallise. r²SCAN relaxed the cells to zero pressure, though a cube keeps a shear stress of about 1 GPa, and aged them: it put a vacancy (neutral, and +2) or a proton at each O, or a hydride beside each metal atom, relaxed, undid that and relaxed again, and kept any form that was over 0.04 eV lower with no O–O or metal–metal bond. A wider search can still find lower ones. A sputtered or ALD film isn't made so, and its structure may differ.", "known_errors": "At 34 sites r²SCAN's search was repeated with twice the effort and another seed. Of their 60 forms, 49 kept their energy within 0.05 eV. Seven came out lower, by up to 0.4 eV (about 30% of r²SCAN's gap), and four higher, by up to 0.75. Forms in five compositions were relaxed again in cells eight times as large, in r²SCAN at the lower cutoff and with no new search. Some bare vacancies then gave their electrons to the band, and fell by 0.4 to 1.5 eV (30% of r²SCAN's gap or more), so the small cell can hold forms that a film wouldn't. They were all three neutral ones whose filled level lay within 0.3 eV of the conduction edge, three of 13 from there to 0.7, and seven of nine at +1 within 0.6, but none of 13 deeper forms. With electrons kept at the defect, 39 levels moved by 0.05 eV (root mean square; 4% of that gap), and 81 formation energies by 0.06, but 20 others, in which more than five atoms move over 0.5 Å, by 0.18 (15%). At the same structures, 16 r²SCAN levels differed in VASP by 0.04 eV, and 40 formation energies by 0.07 (root mean squares; 3 and 5% of the gap). From each method's conduction edge, 29 levels lay on average 0.57 eV higher in r²SCAN than in the RPA with G₀W₀'s edge, and 0.40 higher in HSE06 (19 and 14% of G₀W₀'s gap). DD-PBE0's and HISS's differed from the RPA's by 2 and 5% of it (root mean squares), though their gaps are 17% wider. Those tests were made before starts that rearrange the film were added at −1. With about twice the starts, that form's energy then stayed within 0.05 eV at 11 of 16 sites, fell at two, by up to 0.7 eV (about half of r²SCAN's gap), and rose at three, by up to 0.5. In cells eight times as large, 20 forms with two electrons trapped beside one H were relaxed again too. Five of the nine whose filled level lay over r²SCAN's conduction edge or within 0.3 eV of it gave them to the band, but none of 11 deeper ones. With their electrons kept, their levels moved by 0.05 eV (root mean square; 3% of r²SCAN's gap). ", "lab_check": "We found no measured thermodynamic level or formation energy of this defect in an amorphous film, so those and their trends with composition are unchecked. In crystalline ZnO, r²SCAN makes H on an O site a shallow donor, as is observed. Five of hydrogen's harmonic wavenumbers in crystalline ZnO and In₂O₃ were 5.3% from measured ones in r²SCAN (root mean square, with the stretches' anharmonicity taken out), which just misses our bar of 5%. This defect's two were 8% low and 5% high. HSE06's gap of amorphous InGaZnO₄ is 21% under measured ones, and DD-PBE0's and HISS's are 8 to 9% over.", "cell": {"atoms": "In72 O108", "side_Å": 13.55, "film's_density_g/cm³": 6.77}, "site": "cell 2, site 78 (In3), an O that was chosen at random, apart from its cell's others", "that_O_in_the_perfect_film": {"its_metals_(and_how_many_O_each_has)": "In at 2.07 Å (5 O), In at 2.08 Å (6 O), In at 2.14 Å (6 O)", "Bader_charge_e": -1.32, "electron's_potential_energy_over_the_mean_at_O_eV": 0.48, "atoms_within_3.5_Å_xyz": "O 0.00 0.00 0.00; In -0.12 1.60 -1.32; In 0.97 -1.15 1.44; In -1.32 -1.36 -1.00; O -0.19 -2.82 0.41; O -1.58 0.41 -2.44; O 2.56 -1.60 0.14; O -2.90 -0.99 0.35; O -1.49 2.70 -0.23; O 1.55 2.65 -0.68; O -0.50 -0.89 3.05; O 1.98 0.53 2.51; In 2.24 2.06 1.16; O 0.08 -2.26 -2.35; O 0.95 0.85 -3.04"}, "cell's_gap_eV": {"r²SCAN": 1.09, "HSE06": 2.04, "DD-PBE0": 2.66, "HISS": 2.96, "HSE06, relaxed": 2.1}, "calculated_static_permittivity_in_the_correction": 15.9, "charges": [{"charge": "+1", "starting_structures": "28", "hydrogen_is": "H on metal", "hydrogen": [{"nearest_O_Å": 2.755, "its_metals": "In at 1.98 Å (5 O), In at 2.18 Å (5 O)", "Bader_charge_e": -0.51}], "from_the_chosen_site_Å": 0.08, "film's_change": {"furthest_move": "O by 0.59 Å", "move_over_0.5_Å": "1 O", "bonds_broken": "2 In–O", "bonds_made": "3 In–O"}, "atoms_within_3.5_Å_xyz": "H 0.00 0.00 0.00; In 0.94 -1.08 1.38; In -1.38 -1.33 -1.04; In -0.25 1.92 -1.65; O -0.24 -2.72 0.36; O 2.45 -1.45 -0.01; O -1.58 0.38 -2.35; O -2.84 -0.89 0.36; O -1.59 2.66 -0.28; O 1.52 2.60 -0.80; O -0.49 -0.82 2.99; O 1.97 0.58 2.42; O 0.05 -2.22 -2.37; In 2.21 2.13 1.08; O 0.92 0.90 -3.18", "H's_wavenumbers_cm⁻¹": [1071, 748, 639], "formation_energy_eV": {"r²SCAN": 2.44, "HSE06": 2.34, "DD-PBE0": 2.62, "HISS": 2.93, "HSE06, relaxed": 2.38}, "of_which_the_images'_correction_in_r²SCAN_eV": 0.06, "a_lower_form_one_hop_away": {"hop": "from H on metal to a hydroxyl", "barrier_in_r²SCAN_eV": 1.53, "formation_energy_eV": {"r²SCAN": 2.11, "HSE06": 1.96, "DD-PBE0": 2.25, "HISS": 2.77, "HSE06, relaxed": 2.02}}, "to_add_for_a_free_energy_eV": {"for its O, against 0.2 bar of O₂": {"100 °C": -0.38}, "for its H, against 0.05 bar of H₂": {"100 °C": 0.27, "250 °C": 0.38}, "note": "Those two gases can't be in equilibrium together. In H₂, water sets a far lower potential for O, which wasn't calculated."}}, {"charge": "0", "starting_structures": "3, of which 3 gave electrons to the conduction band", "no_form": "r²SCAN found none here, and the hybrids weren't tried."}, {"charge": "−1", "starting_structures": "60, of which 47 gave electrons to the conduction band and 2 trapped their charge elsewhere in the film", "hydrogen_is": "H on metal", "hydrogen": [{"nearest_O_Å": 2.408, "its_metals": "In at 1.92 Å (6 O), In at 1.93 Å (5 O)", "Bader_charge_e": -0.46}], "trapped_electrons": {"of_the_highest_filled_level": "In with 4 O has 23% (and gains 0.72 e), In with 4 O has 10% (and gains 0.30 e)", "closest_of_those_metals": "In–In at 3.08 Å, against 3.60 in the perfect film"}, "from_the_chosen_site_Å": 0.71, "film's_change": {"furthest_move": "O by 1.93 Å", "move_over_0.5_Å": "1 O", "bonds_broken": "3 In–O", "bonds_made": "2 In–O"}, "atoms_within_3.5_Å_xyz": "H 0.00 0.00 0.00; In 1.46 -0.71 1.01; In -0.90 -1.07 -1.32; O 2.05 1.10 -0.63; O 0.29 -2.58 -0.03; O -2.52 -0.82 0.02; O -0.01 -0.57 2.68; O -1.04 0.74 -2.54; In 0.61 2.14 -1.82; In -1.93 -0.81 2.04; O -0.84 3.04 -0.61; O 0.51 -1.92 -2.70; O 3.06 -1.43 -0.16; O 2.47 0.85 2.23; O -2.64 1.25 1.93", "H's_wavenumbers_cm⁻¹": [1340, 995, 711], "trapped_electrons'_Kohn–Sham_level_eV": {"r²SCAN": 0.22, "HSE06": -0.15, "DD-PBE0": -0.73, "HISS": -0.52, "HSE06, relaxed": -0.69}, "formation_energy_eV": {"r²SCAN": 4.86, "HSE06": 4.64, "DD-PBE0": 4.38, "HISS": 4.91, "HSE06, relaxed": 4.51}, "of_which_the_images'_correction_in_r²SCAN_eV": 0.03, "to_add_for_a_free_energy_eV": {"for its O, against 0.2 bar of O₂": {"100 °C": -0.38}, "for its H, against 0.05 bar of H₂": {"100 °C": 0.3}, "note": "Those two gases can't be in equilibrium together. In H₂, water sets a far lower potential for O, which wasn't calculated."}}], "level_(+1/−1)_from_the_conduction_edge_eV": {"r²SCAN": 1.21, "HSE06": 1.15, "DD-PBE0": 0.88, "HISS": 0.99, "HSE06, relaxed": 1.07}, "that_level_with_the_lower_forms_one_hop_away_eV": {"r²SCAN": 1.38, "HSE06": 1.34, "DD-PBE0": 1.06, "HISS": 1.07, "HSE06, relaxed": 1.24}, "stable_charge_at_the_conduction_edge,_before_any_hop": {"r²SCAN": "+1", "HSE06": "+1", "DD-PBE0": "+1", "HISS": "+1", "HSE06, relaxed": "+1"}, "those_methods_agree_on_it": true, "formation_energy_of_this_site's_vacancy_with_no_H,_before_any_settling_elsewhere,_by_charge_eV": {"+2": {"r²SCAN": 1.99, "HSE06": 2.04, "DD-PBE0": 2.6, "HISS": 3.11, "HSE06, relaxed": 2.11}, "0": {"r²SCAN": 3.36, "HSE06": 3.11, "DD-PBE0": 3.13, "HISS": 3.6, "HSE06, relaxed": 3.12}}, "energy_of_filling_it_from_H₂,_for_each_H,_with_electrons_at_the_conduction_edge_eV": {"from charge 0 to +1": {"r²SCAN": -0.92, "HSE06": -0.77, "DD-PBE0": -0.51, "HISS": -0.66, "HSE06, relaxed": -0.74}, "from charge +2 to +1": {"r²SCAN": 0.45, "HSE06": 0.3, "DD-PBE0": 0.02, "HISS": -0.17, "HSE06, relaxed": 0.27}}, "notes": ["At charge −1, in r²SCAN and HSE06, the highest filled level lies over the conduction edge or within 0.3 eV of it, so in a larger cell the band may take its electrons."], "note_on_the_runs": "A run of rough relaxations has up to four, with the time of all and the steps of the longest.", "run_times": ["rough r²SCAN relaxations of a search, in our DFT code, 14 runs (180 atoms): 54 to 348 s each on 8 vCPUs (AMD EPYC).", "relaxations with a learned potential, and not DFT, 2 runs (180 atoms): 9 to 11 s each on one shared H100.", "rough r²SCAN relaxations of a search, in our DFT code, 18 runs (180 atoms): 131 to 3,839 s each on 4 vCPUs (AMD EPYC, Intel Xeon).", "r²SCAN relaxation and single point, in our DFT code, 4 runs (180 atoms): 180 to 697 s each on 8 vCPUs (AMD EPYC, Intel Xeon).", "single points in HSE06, DD-PBE0, HISS, with the search for lower states, in our DFT code, 2 runs (180 atoms): 40 to 42 s each on one H200.", "HSE06 relaxation and single point, in our DFT code, 2 runs (180 atoms): 24 to 29 s each on one H200.", "r²SCAN force constants by finite differences, in our DFT code, 3 runs (180 atoms): 297 to 446 s each on 8 vCPUs (AMD EPYC, Intel Xeon).", "single points in HSE06, DD-PBE0, HISS, with the search for lower states, in our DFT code (180 atoms): 45 s on one H100.", "HSE06 relaxation and single point, in our DFT code (180 atoms): 31 s on one H100.", "the molecule O₂ in each method, in our DFT code (2 atoms): 53 s on one H200.", "the molecule H₂ in each method, in our DFT code (2 atoms): 69 s on one H200.", "single points in r²SCAN, HSE06, DD-PBE0, HISS, with the search for lower states, in our DFT code (180 atoms): 145 s on one H200.", "single points in HSE06, with the search for lower states, in our DFT code (180 atoms): 43 s on one H200."]}